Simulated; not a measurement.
{"formula": "C14H15BrO4S", "space_group": "P-1", "property": "band gap", "method": {"name": "HSE06, without phonons or spin–orbit coupling, but for the values that name the coupling", "program": "dft", "known_error": "In our tests on crystals of molecules or rare-gas atoms, HSE06's gap was 2 to 4.6 eV narrower than our G₀W₀'s and 3.8 narrower than one measured band gap, though 0.3 above one edge of absorption."}, "notes": ["Coordinates of k are in the reciprocal axes of the conventional cell."], "values": {"band_gap_eV": 4.5, "gap_type": "indirect", "valence_top_at": "zone-boundary point k = (0.5, 0, −0.5)", "conduction_bottom_at": "zone-boundary point k = (0, 0, 0.5)", "least_direct_gap_eV": 4.56, "least_direct_gap_at": "zone-boundary point k = (0.5, 0, −0.5)", "band_gap_with_spin_orbit_eV": 4.5}, "structure": {"cell": {"a": 7.883, "b": 9.781, "c": 10.531, "alpha": 70.3, "beta": 82.2, "gamma": 66.19}, "sites": [["C", "2i", 0.0078, 0.3888, 0.2372], ["C", "2i", 0.0214, 0.9861, 0.3075], ["C", "2i", 0.0641, 0.9572, 0.1724], ["C", "2i", 0.0966, 0.2116, 0.2685], ["C", "2i", 0.1381, 0.0565, 0.6212], ["C", "2i", 0.1415, 0.466, 0.2058], ["C", "2i", 0.2537, 0.4774, 0.2862], ["C", "2i", 0.2922, 0.6043, 0.0694], ["C", "2i", 0.3511, 0.695, 0.9554], ["C", "2i", 0.3551, 0.5668, 0.1996], ["C", "2i", 0.4593, 0.2853, 0.8953], ["C", "2i", 0.4777, 0.7523, 0.9747], ["C", "2i", 0.4757, 0.2529, 0.4891], ["C", "2i", 0.4849, 0.6215, 0.219], ["H", "2i", 0.0559, 0.9706, 0.8941], ["H", "2i", 0.0757, 0.5877, 0.6742], ["H", "2i", 0.0887, 0.5626, 0.8466], ["H", "2i", 0.0963, 0.1837, 0.5931], ["H", "2i", 0.0945, 0.8338, 0.1867], ["H", "2i", 0.1772, 0.022, 0.5299], ["H", "2i", 0.1447, 0.9245, 0.3715], ["H", "2i", 0.1836, -0.0165, 0.1245], ["H", "2i", 0.2594, 0.0001, 0.6871], ["H", "2i", 0.3012, 0.7205, 0.8559], ["H", "2i", 0.4187, 0.6977, 0.5494], ["H", "2i", 0.4615, 0.4079, 0.6818], ["H", "2i", 0.4705, 0.1763, 0.1108], ["H", "2i", 0.4768, 0.1739, 0.4361], ["H", "2i", 0.5069, 0.8084, 0.4028], ["O", "2i", 0.0359, 0.8449, 0.7144], ["O", "2i", 0.1651, 0.5402, 0.0731], ["O", "2i", 0.258, 0.5356, 0.5108], ["O", "2i", 0.2612, 0.1322, 0.2802], ["S", "2i", 0.2493, 0.4099, 0.4632], ["Br", "2i", 0.29, 0.1995, 0.8742]], "relaxed_in": "r²SCAN+rVV10", "starting_structure": "a measured one from the Crystallography Open Database"}, "ground_state": {"method": "r²SCAN+rVV10", "program": "dft", "energy_above_hull_meV_per_atom": 220, "band_gap_eV": 3.63, "magnetic_order": "none"}, "notes_on_the_results": {"notes": ["Spin–orbit coupling doesn't change the gap in r²SCAN on this structure, and so is taken not to change HSE06's.", "The remaining notes are on the crystal's structure and ground state.", "Its volume ends 7% smaller than in the measured structure from which it began. The calculation leaves out thermal and zero-point expansion."]}, "run_times": {"this_property": ["HSE06 single point with band energies (70 atoms, 12 k-points, bands at 6 k-points): 38 s on 32 vCPUs (AMD EPYC).", "r²SCAN single point, 2 runs (70 atoms): 15 s (18 k-points) and 24 s (60 k-points) on 16 vCPUs (Intel Xeon).", "r²SCAN single point with band energies, 3 runs (70 atoms, 18 k-points): from 19 s (bands at 30 k-points) to 34 s (bands at 78 k-points) on 16 vCPUs, summing to 81 s.", "r²SCAN+SOC single point with band energies (70 atoms, 18 k-points, with a search for the band edges over many further k-points): 49 s on 16 vCPUs (Intel Xeon).", "Together these used 65 vCPU-minutes.", "Of these, the runs added for a study of the band edges with spin–orbit coupling (methods run: r²SCAN, r²SCAN+SOC) used 45 vCPU-minutes.", "A calculation may also rest on runs that weren't added for it."]}}